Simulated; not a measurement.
{"material": "amorphous In₇₅Sn₂₅ oxide", "nominal_atomic_percent": {"In": 28.57, "O": 61.9, "Sn": 9.52}, "how_its_cells_were_made": "The learned potential PET-MAD-S 1.6 cooled 6 melts of about 98 atoms (starting temperature 3400 to 4000 K) at 75 to 260 K/ps, with its pressure corrected to DFT's, to 45% of their starting temperature, and then to 300 K in a few ps. VASP, in r²SCAN+rVV10 without spin, then relaxed each glass's atoms and volume at 0 K. Springs kept the hot anions from pairing. So fast a quench leaves more disorder than a real glass has, and the composition may really crystallise or unmix.", "cell": "Number 5 of 6. One cell's values scatter about the glass's.", "atoms_in_the_cell": {"In": 28, "O": 62, "Sn": 10}, "structure": {"method": "A learned potential's quench, last relaxed in r²SCAN+rVV10 by our DFT code.", "cubic_cell_side_angstrom": 11.062, "positions_angstrom": {"In": [[9.65, 9.44, 6.12], [6.81, 9.48, 10.71], [4.09, 10.72, 8.47], [4.37, 7.03, 10.29], [6.92, 3.78, 6.7], [6.51, 2.18, 2.85], [9.6, 1.95, 7.09], [1.41, 7.27, 5.42], [7.42, 7.06, 4.99], [4.07, 7.33, 7.09], [7.47, 7.79, 8.09], [9.09, 4.69, 1.96], [1.83, 2.17, 6.18], [4.36, 3.69, 8.63], [8.03, 4.38, 9.81], [0.35, 10.51, 1.79], [7.03, 11.04, 6.08], [3.71, 10.27, 5.23], [0.39, 4.41, 4.35], [6.93, 6.87, 1.66], [7.68, 10.15, 2.99], [4.12, 10.4, 1.33], [2.2, 1.77, 2.96], [1.7, 7.42, 0.82], [9.29, 10.41, 9.27], [9.54, 1.7, 3.86], [9.52, 5.53, 7.0], [9.02, 1.62, 0.26]], "O": [[9.6, 9.41, 2.31], [2.53, 10.14, 7.03], [2.33, 0.22, 1.58], [1.16, 8.63, 2.37], [4.95, 3.68, 6.06], [8.2, 3.33, 3.27], [8.01, 5.12, 5.58], [8.83, 6.28, 8.93], [4.96, 10.58, 10.45], [0.23, 1.09, 3.03], [1.46, 2.83, 10.21], [2.1, 10.83, 9.57], [10.67, 2.79, 5.34], [3.71, 8.17, 1.09], [8.23, 5.82, 0.41], [10.75, 6.59, 1.1], [8.42, 0.92, 2.17], [6.05, 7.17, 6.68], [0.58, 1.36, 7.52], [6.61, 8.94, 1.61], [9.84, 3.63, 0.11], [7.55, 0.29, 10.39], [11.0, 8.62, 4.82], [5.28, 5.89, 0.75], [5.9, 6.89, 3.52], [8.68, 6.64, 3.09], [5.37, 1.11, 1.46], [0.72, 8.21, 10.19], [0.6, 6.32, 3.76], [9.29, 0.38, 5.54], [3.61, 5.77, 8.75], [4.44, 9.7, 3.28], [2.36, 3.35, 1.68], [3.41, 5.84, 3.07], [7.27, 2.85, 0.04], [7.96, 9.84, 7.7], [8.84, 8.65, 10.29], [3.6, 8.51, 8.88], [2.43, 5.53, 0.36], [10.69, 0.21, 11.05], [0.41, 5.3, 6.43], [6.55, 0.54, 4.11], [2.47, 3.52, 7.7], [10.75, 9.65, 7.97], [0.37, 5.45, 9.63], [3.04, 5.8, 5.99], [8.98, 3.79, 7.95], [2.25, 3.49, 4.52], [10.99, 4.01, 2.36], [9.71, 1.4, 9.16], [6.31, 4.46, 8.59], [2.86, 1.0, 4.8], [3.33, 8.16, 5.05], [4.51, 3.31, 10.78], [1.6, 7.37, 7.51], [5.19, 10.31, 6.7], [8.95, 7.48, 6.54], [7.78, 9.17, 4.83], [4.93, 1.61, 8.75], [6.22, 7.77, 9.76], [7.49, 1.84, 6.83], [4.93, 3.65, 3.01]], "Sn": [[1.69, 5.34, 8.05], [3.96, 4.58, 4.64], [1.55, 9.14, 8.52], [10.44, 7.75, 3.02], [4.13, 7.74, 3.17], [3.99, 4.44, 1.33], [0.71, 1.2, 9.53], [10.05, 7.02, 10.32], [0.81, 4.15, 0.45], [5.74, 1.61, 10.61]]}}, "density": {"method": "The volume that VASP's r²SCAN+rVV10 gave after the learned potential's quench.", "known_error": "It was 4% from the measured density (root mean square) in 45 oxide glasses and dense films.", "g_per_cm3": 6.62}, "thermal_conductivity": {"method": "Calculated by the harmonic theory of Allen and Feldman, in r²SCAN+rVV10 without spin, by our plane-wave PAW DFT code. That relaxed the cell's atoms again at its volume, to 0.003 eV/Å, and found its force constants by perturbation theory, at 500 eV and Γ. They were interpolated to 4×4×4 wavevectors, with the long-ranged forces of the Born charges. A mode's diffusivity sums its couplings to the others by the heat flux, and we gave that sum's delta function a Gaussian's standard deviation of 0.98 meV, which is four spacings of the lower half of the modes. The modes have Bose–Einstein statistics, and the structure is frozen at every temperature. Anharmonicity, the long free paths of sound waves, any electrons' heat and a film's interfaces are left out.", "known_error": "It usually reads low, and it failed its check on films. For about 55 bulk oxide glasses at room temperature, it gave a median 0.8 of the measured value, and 0.65 to 1.1 for eight in ten. About a quarter of those were measured as diffusivities, which we multiplied by our own heat capacities. For 19 oxide and nitride films the median was 0.8 too, but that range was 0.5 to 1.6, and it predicted the changes between one laboratory's films no better than assuming none. In–Zn and In–Ga–Zn oxides read 0.45 to 0.75, and no oxide of Hf or Zr could be checked. Other temperatures are nearly unchecked, and the cold values can be much lower still, as Si₃N₄'s was at 100 K.", "at_300_k_w_per_m_k": 0.756, "along_x_y_and_z_at_300_k_w_per_m_k": [0.733, 0.75, 0.786], "by_temperature_w_per_m_k": {"100 K": 0.435, "150 K": 0.564, "200 K": 0.653, "250 K": 0.714, "300 K": 0.756, "400 K": 0.807, "500 K": 0.835, "600 K": 0.852}}, "dielectric_response": {"method": "Perturbation theory in r²SCAN+rVV10 by our DFT code, on a shifted 2×2×2 mesh, with the ions' part from the harmonic modes at Γ. One soft mode can dominate that part in a cell.", "known_error": "These weren't themselves checked against measurements. In 356 oxide cells both constants were a median 2% above those of a method in VASP, whose static constant erred by about 25% against measured oxides. That one was 1.6 to 1.8 times too high for five of nine films with much La or Zr, and only 0.4 to 0.6 of the four highest measured constants, those of Nb₂O₅, SrTa₂O₆, LaLuO₃ and a bismuth borate.", "electronic_dielectric_constant": 4.43, "static_dielectric_constant": 14.1, "mean_born_charges_e": {"In": 3.24, "O": -2.12, "Sn": 4.03}}, "notes_on_the_results": {"remarks": ["1 of the 6 melts showed Bragg peaks at first, and ended amorphous only when cooled again, faster."]}, "run_times": ["r²SCAN+rVV10 relaxation, perturbation theory with a field and Allen–Feldman sums in our DFT code (100 atoms): 717 s on 16 vCPUs (AMD EPYC)."]}